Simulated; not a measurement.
{"formula": "La5AgPb3", "space_group": "P6_3/mcm", "property": "electric field gradients and quadrupole couplings", "method": {"name": "r²SCAN", "program": "dft", "known_error": "In our tests on 74 crystals, none a known magnet or with a U, 83 quadrupole couplings lay typically 10% from the measured ones, but small ones can be far off, and in four salts with nearly degenerate d orbitals Fe's Mössbauer splittings were mostly 1.6 to 3 times too large."}, "notes": ["The gradients are for atoms at rest. Vzz is the tensor's principal value of largest size. A coupling is the size of eQVzz/h, for the isotope's tabulated quadrupole moment Q (Stone, IAEA, INDC(NDS)-0833, 2021). A site's number counts its element's sites in the structure's order.", "Spin–orbit coupling is left out, which can move the gradients at and beside Pb. In our tests it moved some heavy elements' by next to nothing, and Bi's in Bi₂Se₃ by over half.", "We haven't compared a gradient at Pb with measurement, so the known error doesn't cover it.", "The gradients are those of the magnetic state, whose order, uneven filling of the orbitals or slight distortion can give a site a gradient or an asymmetry that the structure's symmetry forbids. Where it makes a site's atoms differ, the largest is given. An NQR line leaves out the hyperfine field of that order, which would split it.", "The remaining notes are on the crystal's structure and ground state.", "r²SCAN can give a metal moments that are too large, or that the real one lacks, and can choose the wrong order."], "caution": "Some of these results are doubtful; see the notes after them.", "values": {"sites": {"La1": {"Vzz_1e21_V_per_m2": 8.34, "asymmetry": 0.0, "Vzz_axis": "along c (towards a neighbouring La)", "isotope": "139La", "quadrupole_coupling_size_MHz": 41.5, "highest_NQR_line_MHz": 8.9}, "La2": {"Vzz_1e21_V_per_m2": -3.2, "asymmetry": 0.14, "Vzz_axis": "at right angles to c", "isotope": "139La", "quadrupole_coupling_size_MHz": 15.9, "highest_NQR_line_MHz": 3.4}, "Ag": {"Vzz_1e21_V_per_m2": -0.97, "asymmetry": 0.0}, "Pb": {"Vzz_1e21_V_per_m2": 11.9, "asymmetry": 0.67}}}, "structure": {"cell": {"a": 9.856, "c": 6.973}, "sites": [["La", "4d", "1/3", "2/3", 0], ["La", "6g", 0.2739, 0, 0.25], ["Ag", "2b", 0, 0, 0], ["Pb", "6g", 0.6232, 0, 0.25]], "relaxed_in": "r²SCAN", "starting_structure": "a calculated one from the Materials Project"}, "ground_state": {"method": "r²SCAN", "program": "dft", "energy_above_hull_meV_per_atom": 19, "magnetic_order": "ferromagnetic"}, "notes_on_the_results": {"notes": ["At Ag and Pb, a coarser mesh of k-points may change the gradient by up to a quarter, or by 0.04 × 10²¹ V/m² where it is small."]}, "run_times": {"this_property": ["r²SCAN single point with electric field gradients, 2 runs (18 atoms, spin-polarised): 51 s (175 k-points) and 1.8 min (441 k-points) on 16 vCPUs (AMD EPYC)."]}}